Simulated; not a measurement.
{"formula": "Rb3ThNp2S6", "space_group": "C2/m", "property": "magnetic ground state among collinear orders", "method": {"name": "r²SCAN+rVV10", "program": "dft", "known_error": "On compounds of Ce, Yb and the actinides in our tests, it told rightly whether a magnet has a net moment or is an antiferromagnet in 29 of 41, and gave moments to 30 of 43 that have no magnetic order."}, "notes": ["The moments are spins alone, and a site's is that within a sphere whose radius is about 0.4 of its atom's shortest bond.", "The values with spin–orbit coupling rest on a further run, with no atom moved and the spins started along c. All the others leave it out. A small change in an actinide's spin doesn't show that the coupling matters little.", "A partly filled 5f shell has several states in r²SCAN, and a calculation can end in one that is up to 0.1 eV per atom above the lowest, with another gap and another ranking of the magnetic orders. In our tests, r²SCAN's volumes for metals with moments on uranium, plutonium or americium ran from 6% too small to 15% too large.", "The moments on neptunium are the spins alone, without the orbital moment, which opposes the spin and is usually as large or larger. The real moments on neptunium, and their order, may be quite different, and in many such metals they vanish.", "r²SCAN+rVV10 can give a metal moments that are too large, or that the real one lacks, and can choose the wrong order."], "caution": "Some of these results are doubtful; see the notes after them.", "structure": {"cell": {"a": 7.16, "b": 12.439, "c": 8, "beta": 107.46}, "sites": [["Rb", "2a", 0, 0, 0], ["Rb", "4g", 0, 0.3325, 0], ["Th", "2d", 0, 0.5, 0.5], ["Np", "4h", 0, 0.167, 0.5], ["S", "4i", 0.2355, 0, 0.6999], ["S", "8j", 0.2319, 0.3345, 0.7]], "relaxed_in": "r²SCAN+rVV10", "starting_structure": "a calculated one from the Alexandria database"}, "values": {"magnetic_order": "antiferromagnetic", "kind_of_order_is_decided_in_this_method": true, "net_moment_μB_per_formula_unit": 0.0, "site_moments_μB": {"Np": [3.66, -3.66]}, "with_spin_orbit": {"sizes_of_spin_moments_μB": {"Np": 3.52}}, "without_it_on_the_same_k_points": {"sizes_of_spin_moments_μB": {"Np": 3.66}}, "list_of_orders": [{"order": "the ground state's order (spins opposed in 1/3 of the Np–Np pairs at 4.15 Å and all at 8.01 Å)", "energy_meV_per_magnetic_atom": -8.9}, {"order": "spins opposed in none of the Np–Np pairs at 4.15 Å and all at 8.01 Å", "energy_meV_per_magnetic_atom": -8.0}, {"order": "spins opposed in 1/3 of the Np–Np pairs at 4.15 Å and none at 8.01 Å", "energy_meV_per_magnetic_atom": -0.4}, {"order": "parallel spins", "energy_meV_per_magnetic_atom": 0}, {"order": "spins opposed in all of the Np–Np pairs at 4.15 Å and none at 8.01 Å", "energy_meV_per_magnetic_atom": 40}]}, "ground_state": {"method": "r²SCAN+rVV10", "program": "dft", "energy_above_hull_meV_per_atom": 22}, "notes_on_the_results": {"notes": ["By their coarse meshes of k-points, the list's energies can be several meV off.", "Spins are parallel out to 4.13 Å, and opposed in all of the Np–Np pairs at 4.15 Å.", "This is the lowest state found from 12 collinear starts. The list's distances and energies, per Np, are from rougher runs with fewer k-points, on the structure relaxed from parallel spins. With the two compared states relaxed and with the full k-points, this state lies 11.9 meV per Np below parallel spins. The list leaves out further states, from +4.9 up.", "The ground state's Fermi level lies about 0.4 eV above a gap of about 0.9 eV, with 2 electrons between them for every 24 atoms. DFT can miss strong correlation in the 5f bands of neptunium, so the real states at the Fermi level may be quite different.", "Spin–orbit coupling takes the ground state's density of states at the Fermi level from 0.36 to 0.50 per eV per atom."]}}